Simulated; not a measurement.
{"formula": "Cu2ScO4", "space_group": "C2/c", "property": "surface energy and band edges", "of": {"face": "(1 1 1)", "terminations": ["Cu, with 2 O at 0.70 Å beneath it as cut", "2 O, with ScO at 0.19 Å beneath it as cut"]}, "method": {"name": "r²SCAN on a slab", "program": "dft", "known_error": "Magnets with a gap are untested, and on ten faces of other crystals ionisation energies were on average 0.8 eV too low in r²SCAN and 0.4 eV off in HSE06, and up to 1.7 and 1.1 too low."}, "notes": ["The slab was started in the crystal's magnetic order, and no other was tried at the face.", "The band edges are the crystal's own, and leave out the face's states in the gap, which either side may hold.", "The moments are sizes, for each element's outermost atoms, however deep those lie. Each is within a sphere whose radius is about 0.4 of its atom's shortest bond, so a change in that bond at the face changes the value by that alone.", "The cut breaks 10.4 Sc–O (2.22 to 2.32 Å) and 6.9 Cu–O (1.90 to 1.93 Å) bonds per nm², for the two new faces together.", "The slab's two sides differ, so its energy and stress are their means, and any pair of numbers is in the order of the terminations.", "The slab's atoms weren't shaken in DFT, so any distortion that orders the orbitals at the face may have been missed. In our tests with a U on six faces whose ions have a choice of orbitals, shaking lowered two surface energies, by 12 and 23%.", "The slab is bare and stoichiometric. A learned potential (PET-OMat) chose its cut and starting positions, from which r²SCAN relaxed it, with its middle held. A reconstruction may have been missed.", "The remaining notes are on the crystal's structure and ground state.", "r²SCAN can choose the wrong magnetic order, or give one to a crystal that really has none."], "caution": "Some of these results are doubtful; see the notes after them.", "structure": {"cell": {"a": 7.529, "b": 9.366, "c": 5.391, "beta": 133.38}, "sites": [["Cu", "4a", 0, 0, 0], ["Cu", "4c", 0.25, 0.25, 0], ["Sc", "4e", 0, 0.3735, 0.25], ["O", "8f", 0.1613, 0.1799, 0.2172], ["O", "8f", 0.1965, 0.4262, 0.0949]], "relaxed_in": "r²SCAN", "starting_structure": "a calculated one from the Materials Project", "slab": {"atoms": 224, "thickness_A": 19.2, "surface_cell": {"a": 10.81, "b": 11.9, "gamma": 63.7}}}, "values": {"mean_surface_energy_J_per_m2": 1.17, "ionisation_energy_eV": [5.79, 5.81], "electron_affinity_eV": [5.33, 5.35], "filled_surface_states_above_valence_top_eV": 0.36, "mean_tensile_surface_stress_averaged_over_directions_N_per_m": 2.7, "outer_atoms_move_out_from_slab_middle_A": [{"Cu": -0.7}, {"O": -0.09}], "moment_within_spheres_of_topmost_atoms_μB": [{"Cu": 0.0}, {"Cu": {"least": 0, "greatest": 0.54}}], "their_moment_within_spheres_in_the_crystal_μB": [{"Cu": 0.57}, {"Cu": {"least": 0, "greatest": 0.57}}]}, "ground_state": {"method": "r²SCAN", "program": "dft", "energy_above_hull_meV_per_atom": 4, "magnetic_order": "antiferromagnetic"}, "notes_on_the_results": {"notes": ["Relaxing forms new Cu–O bonds of 1.86 Å in place of severed ones.", "It moves Cu atoms by up to 1.6 Å, so the values are of a face that has rearranged, and may no longer end as it was cut.", "The slab has a gap of at most 0.2 eV. That may be because its faces have states of their own or charge passes between them, but also because its d or f electrons have filled other orbitals than in the crystal, so all its values are doubtful.", "HSE06 wasn't run on this slab, and so gives no band edges, but it gives the crystal a gap of 1.92 eV.", "Another cut of this face gives 1.27 J/m².", "The remaining notes are on the crystal's structure and ground state.", "Without a U, the gap in r²SCAN of a compound with moments on an open d shell can be several times too narrow."]}, "run_times": {"this_property": ["The learned potential PET-OMat, first guess at the structure, which DFT may not use (28 atoms): 10 s on 4 vCPUs (Intel Xeon).", "The learned potential PET-OMat, screening and relaxations of candidate slabs, 4 runs: from 1.7 min (at most 96 atoms, 1 face) to 4.0 min (at most 191 atoms, 6 faces) on 16 vCPUs, summing to 11 min.", "r²SCAN single point, 12 runs (spin-polarised): from 33 s (28 atoms, 144 k-points) to 17 min (140 atoms, 18 k-points, cell with vacuum) on 16 vCPUs, summing to 1.8 h.", "r²SCAN single point (140 atoms, 55 k-points, spin-polarised, cell with vacuum): 10 min on 32 vCPUs (AMD EPYC).", "r²SCAN single point, 2 runs (spin-polarised): 4 s (28 atoms, 135 k-points) and 10 s (140 atoms, 9 k-points, cell with vacuum) on one H100 GPU.", "r²SCAN single point, 2 runs (spin-polarised): 2.6 min (28 atoms, 770 k-points) and 5.5 min (140 atoms, 9 k-points, cell with vacuum) on 16 vCPUs (AMD EPYC).", "r²SCAN single point (28 atoms, 144 k-points, spin-polarised): 97 s on 4 vCPUs (Intel Xeon 6975P-C).", "r²SCAN relaxation in a fixed cell (140 atoms, 6 k-points, spin-polarised, cell with vacuum, 7 steps): 12 min on 16 vCPUs (Intel Xeon).", "r²SCAN relaxation in a fixed cell (140 atoms, 6 k-points, spin-polarised, cell with vacuum, 10 steps): 22 s on one H100 GPU.", "r²SCAN relaxation in a fixed cell, 6 runs (spin-polarised, cell with vacuum): from 3.9 min (84 atoms, 15 k-points, 8 steps) to 18 min (224 atoms, 6 k-points, 7 steps) on 16 vCPUs (AMD EPYC), summing to 54 min.", "r²SCAN relaxation in a fixed cell (224 atoms, 6 k-points, spin-polarised, cell with vacuum, 6 steps): 8.3 min on 32 vCPUs (AMD EPYC).", "r²SCAN single point with band energies, 6 runs (spin-polarised): from 10 s (28 atoms, 32 k-points, bands at 1 k-point) to 36 min (224 atoms, 9 k-points, bands at 14 k-points, cell with vacuum) on 16 vCPUs, summing to 1.7 h.", "HSE06 single point with band energies (28 atoms, 32 k-points, bands at 5 k-points, spin-polarised): 1.9 min on 16 vCPUs (AMD EPYC).", "HSE06 single point (84 atoms, 6 k-points, spin-polarised, cell with vacuum): 14 min on 16 vCPUs (AMD EPYC).", "HSE06 single point (84 atoms, 8 k-points, spin-polarised, cell with vacuum): 20 min on 32 vCPUs (AMD EPYC).", "Together these used 104 vCPU-hours and 35 s of an H100.", "These runs were for 5 cuts of its faces together."]}}